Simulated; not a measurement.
{"film": "amorphous SiO₂", "guest": "V", "charge": "+1", "method": "Plane-wave PAW DFT in our DFT code, at Γ, in fixed periodic cells with one added atom of the guest. Many starts were proposed by a learned potential, and r²SCAN found every structure here, with a cutoff of 330 eV, coarse grids and a held total spin. Energies are single points at those structures, with a free spin and the program's search for lower electronic states, in r²SCAN, r²SCAN+rVV10 and PBEsol at 570 eV, and in HSE06 and DD-PBE0 at 510 eV. (The cutoffs are smooth, and the program's warnings quote their upper ends, 10% higher.) Another method may prefer another site, spin or path than r²SCAN's. DD-PBE0 is PBE0 with 1/ε∞ of exact exchange, here 0.47. A full shell with a wide gap was tested for a magnetic state only in r²SCAN. There is no spin–orbit coupling, and no thermal or zero-point term. A cell's highest filled and lowest empty Kohn–Sham levels are given where they lie at the guest, shifted for its images, which can put them outside the gap.", "cells": "The film is modelled by 6 periodic cells, with no surface, which were chosen from 12 for a low energy, a wide gap and few dangling bonds. First the learned potential PET-MAD-S 1.6 quenched them from the melt at a median rate of about 80 K/ps, with springs to keep hot anions from pairing. r²SCAN, in an earlier build of our DFT code, then aged each by keeping whichever of over 100 local disturbances lowered it, and r²SCAN+rVV10 relaxed it to zero stress. This record uses 4 of them.", "check_against_measurements": "This missed its check. In SiO₂, r²SCAN's barriers of Na⁺ and Cu⁺ are 32% and 19% under those from transit times in thermal oxide: 0.66 eV (Stagg, Appl. Phys. Lett., 1977) and 0.93 ± 0.2 eV (Shacham-Diamand et al., J. Electrochem. Soc., 1993, where the charge is our assumption). Ag⁺'s and Cs⁺'s are 56% and 35% under measurements that may include an ion's injection or its release from a trap.", "known_errors": "Cells' barriers scatter by a median 21% of their mean. A missed chain leaves a barrier too high, and a missed site too low. Searched twice as hard from another seed, 11 barriers under 2.8 eV moved by a mean of 7% (37% at worst). Higher ones are usually too high: 11 moved by a mean of 12% (39% at worst), mostly downwards. The RPA, at r²SCAN's structures, differed from 113 full shells' barriers by a mean of 4%, and VASP's r²SCAN from 14 barriers by 1%. In cells four times as large, 9 barriers at charge +1 moved by a mean of 1.4%, and 3 other saddles weren't found again. Real films have rarer and deeper traps, and other defects, than a few small cells do.", "film_alone": {"atoms_in_a_cell": {"O": 72, "Si": 36}, "density_g_per_cm3": 2.24, "r²SCAN_permittivity_at_Γ_as_a_median_of_three_cells": {"static": 3.82, "optical": 2.14}, "gap_at_Γ_eV": {"r²SCAN": 6.39, "r²SCAN+rVV10": 6.27, "PBEsol": 5.66, "HSE06": 7.5, "DD-PBE0": 10.58}}, "definitions": "A cell's barrier is the highest top on the lowest chain of hops found that takes the guest from its lowest site to a site at least 10 Å away, and counts from the lowest site. The search, in r²SCAN, pulled the guest from the low sites in many directions, ran elastic bands between some of them, converged the saddles that mattered, and relaxed to both sides of each. The other methods were run only at the first site and r²SCAN's one or two highest tops, so they can miss their own highest. It's that atom's own barrier, with no field and no other defect. The charge is the whole cell's, and the barrier has no correction for its images. The film's strain energy is that of its atoms as they stand, with the guest taken away, over the untouched film. Its lasting change compares the last site with the first, each emptied and relaxed. Two of the film's atoms count as bonded up to 0.33 Å over their covalent radii's sum, unless both are Si, Ge, B or P and they share two or more N, O or C neighbours. A bond is listed as broken or made only if their distance also changes by over 0.5 Å, and a metal's contacts with metals, Si or Ge aren't listed.", "this_charge's_mean_energy_over_the_stablest_at_mid-gap_eV": {"r²SCAN": 0.0, "HSE06": 0.27}, "mean_barrier_eV": {"r²SCAN": 0.8, "r²SCAN+rVV10": 0.82, "PBEsol": 0.92, "HSE06": 0.76, "DD-PBE0": 0.79}, "methods_spread_percent_of_r²SCAN's": 20, "methods_agree_on_the_cells'_order": true, "rates": {"about": "log₁₀ of the rate a second of such a move, from each method's mean barrier, with an assumed prefactor of 10¹³ a second, no field, and the film and the charge unchanged. An error of 0.2 eV is 1.5 powers of ten at 400 °C.", "100 °C": {"r²SCAN": 2.2, "r²SCAN+rVV10": 1.9, "PBEsol": 0.6, "HSE06": 2.7, "DD-PBE0": 2.3, "r²SCAN's_slowest_and_fastest_cells": [0.7, 5.0]}, "400 °C": {"r²SCAN": 7.0, "r²SCAN+rVV10": 6.9, "PBEsol": 6.1, "HSE06": 7.3, "DD-PBE0": 7.1, "r²SCAN's_slowest_and_fastest_cells": [6.2, 8.6]}}, "by_cell": {"cell 1": {"search": "249 pulls and 28 bands met 89 sites and 25 converged saddles, in 7,014 force calls, of which the last 3,725 gained little or nothing.", "barrier_eV": {"r²SCAN": 0.59, "r²SCAN+rVV10": 0.59, "PBEsol": 0.71, "HSE06": 0.6, "DD-PBE0": 0.65}, "r²SCAN": {"lowest_site": {"film's_bonds_changed": "none", "neighbours_Å": "O 2.16, O 2.23, O 2.25, O 2.31", "guest's_Bader_charge_e": 0.95, "cell's_moment_μB": 4.0, "guest's_Hirshfeld_moment_μB": 3.51, "highest_filled_level": {"over_the_film's_valence_edge_eV": 3.45, "share_on_the_guest": 0.88}, "film's_strain_energy_eV": 0.77, "atoms_within_3.6_Å_of_the_guest_xyz": "O 1.29 -1.57 -0.73; O -1.27 -0.68 1.71; O -1.90 1.19 0.19; O 1.81 0.76 -1.22; Si 2.00 -0.72 -1.94; Si -2.63 0.16 1.28; O -0.12 3.00 -0.76; Si -1.38 2.77 0.21; Si -0.35 -0.46 3.09; O 0.99 -1.35 2.94; O -0.03 1.12 3.28; Si 1.63 -3.15 -0.34"}, "highest_top": {"distance_from_the_lowest_site_Å": 7.3, "film's_bonds_changed_since_then": "none", "neighbours_Å": "O 2.08, O 2.14, O 2.20", "guest's_Bader_charge_e": 0.95, "cell's_moment_μB": 4.0, "guest's_Hirshfeld_moment_μB": 3.46, "highest_filled_level": {"over_the_film's_valence_edge_eV": 3.28, "share_on_the_guest": 0.82}, "lowest_empty_level": {"over_the_film's_valence_edge_eV": 5.04, "share_on_the_guest": 0.74}, "film's_strain_energy_eV": 0.68, "atoms_within_3.6_Å_of_the_guest_xyz": "O 0.64 1.29 -1.50; O -0.90 -1.93 -0.19; O -1.01 -0.61 1.86; Si -0.73 -2.16 1.45; Si -0.16 2.70 -1.09; O -1.35 2.00 1.72; O 1.19 1.51 2.28; Si -1.91 0.66 2.39; O -0.10 -1.61 -2.73; O 0.80 -2.48 1.82; Si -0.58 -2.68 -1.63; O 0.45 3.15 0.35; Si 2.28 1.33 -1.81; Si 0.12 2.67 1.87; O -1.76 2.65 -0.97; O 2.93 1.59 -0.37"}, "hops": [{"top_eV": 0.44, "neighbours_at_the_top_Å": "O 2.15, O 2.16, O 2.58, O 2.59", "next_site_eV": 0.1, "neighbours_there_Å": "O 2.16, O 2.19, O 2.22", "guest_moves_Å": 1.9, "film's_largest_move_Å": 0.3, "lesser_sites_passed": 1}, {"top_eV": 0.59, "neighbours_at_the_top_Å": "O 2.34, O 2.38, O 2.42, O 2.79", "next_site_eV": 0.34, "neighbours_there_Å": "O 2.21, O 2.24, O 2.27", "guest_moves_Å": 1.7, "film's_largest_move_Å": 0.4}, {"top_eV": 0.55, "neighbours_at_the_top_Å": "O 2.17, O 2.18", "next_site_eV": 0.21, "neighbours_there_Å": "O 2.17, O 2.20, O 2.34", "guest_moves_Å": 2.1, "film's_largest_move_Å": 0.4, "lesser_sites_passed": 1}, {"top_eV": 0.59, "neighbours_at_the_top_Å": "O 2.08, O 2.14, O 2.20", "next_site_eV": 0.28, "neighbours_there_Å": "O 2.19, O 2.26, O 2.27, O 2.62, O 2.67", "guest_moves_Å": 3.3, "film's_largest_move_Å": 0.4, "lesser_sites_passed": 2}, {"top_eV": 0.46, "neighbours_at_the_top_Å": "O 2.19, O 2.20, O 2.39, O 2.51", "next_site_eV": 0.24, "neighbours_there_Å": "O 2.17, O 2.17, O 2.22", "guest_moves_Å": 1.1, "film's_largest_move_Å": 0.3}, {"top_eV": 0.46, "neighbours_at_the_top_Å": "O 2.11, O 2.32, O 2.39, O 2.61", "next_site_eV": 0.27, "neighbours_there_Å": "O 2.12, O 2.20, O 2.29", "guest_moves_Å": 1.4, "film's_largest_move_Å": 0.8}], "film's_bonds_changed_at_the_end": "none", "lasting_change_in_the_film_eV": 0.0}}, "cell 2": {"search": "263 pulls and 12 bands met 96 sites and 25 converged saddles, in 6,861 force calls, of which the last 3,833 gained little or nothing.", "barrier_eV": {"r²SCAN": 0.88, "r²SCAN+rVV10": 0.9, "PBEsol": 0.97, "HSE06": 0.82, "DD-PBE0": 0.84}, "r²SCAN": {"lowest_site": {"film's_bonds_changed": "none", "neighbours_Å": "O 2.28, O 2.30, O 2.32, O 2.42", "guest's_Bader_charge_e": 0.96, "cell's_moment_μB": 4.0, "guest's_Hirshfeld_moment_μB": 3.56, "highest_filled_level": {"over_the_film's_valence_edge_eV": 3.57, "share_on_the_guest": 0.82}, "film's_strain_energy_eV": 0.62, "atoms_within_3.6_Å_of_the_guest_xyz": "O -0.37 -1.15 -1.94; O 1.30 0.72 -1.75; O -1.48 -1.52 0.93; O 0.90 1.49 1.69; Si 0.42 -0.09 -2.91; O 1.14 -2.80 -0.67; Si -0.13 -2.76 -1.65; Si -1.02 -1.78 2.50; O -0.79 3.13 0.44; O 3.32 -0.39 -0.50; Si -0.12 2.81 1.88; Si 2.96 0.73 -1.58; O -1.04 -0.35 3.30; Si -2.47 -2.51 -0.02"}, "highest_top": {"distance_from_the_lowest_site_Å": 9.8, "film's_bonds_changed_since_then": "none", "neighbours_Å": "O 2.19, O 2.51", "guest's_Bader_charge_e": 0.96, "cell's_moment_μB": 4.0, "guest's_Hirshfeld_moment_μB": 3.63, "highest_filled_level": {"over_the_film's_valence_edge_eV": 3.19, "share_on_the_guest": 0.83}, "lowest_empty_level": {"over_the_film's_valence_edge_eV": 4.31, "share_on_the_guest": 0.85}, "film's_strain_energy_eV": 0.59, "atoms_within_3.6_Å_of_the_guest_xyz": "O -0.82 1.83 -0.90; O -1.07 -1.56 1.65; O 2.42 -0.89 -1.18; O -2.86 0.08 0.93; O -2.07 -0.02 -2.20; O -2.23 -2.02 -0.57; Si -2.54 -1.52 0.93; Si -2.03 1.56 -1.99; O 0.61 -2.43 -2.16; O 1.08 -0.99 2.98; Si -0.27 3.36 -0.54; Si 0.06 -2.19 2.65"}, "hops": [{"top_eV": 0.69, "neighbours_at_the_top_Å": "O 2.11, O 2.15", "next_site_eV": 0.2, "neighbours_there_Å": "O 2.19, O 2.22, O 2.28, O 2.29", "guest_moves_Å": 2.6, "film's_largest_move_Å": 0.5, "lesser_sites_passed": 1}, {"top_eV": 0.62, "neighbours_at_the_top_Å": "O 2.14, O 2.19, O 2.63", "next_site_eV": 0.23, "neighbours_there_Å": "O 2.14, O 2.17, O 2.29, O 2.30", "guest_moves_Å": 4.0, "film's_largest_move_Å": 0.2, "lesser_sites_passed": 2}, {"top_eV": 0.76, "neighbours_at_the_top_Å": "O 2.15, O 2.33, O 2.52, O 2.61, O 2.79", "next_site_eV": 0.23, "neighbours_there_Å": "O 2.14, O 2.17, O 2.19, O 2.22", "guest_moves_Å": 2.5, "film's_largest_move_Å": 0.2, "lesser_sites_passed": 1}, {"top_eV": 0.75, "neighbours_at_the_top_Å": "O 2.14, O 2.19, O 2.19, O 2.61, O 2.67", "next_site_eV": 0.2, "neighbours_there_Å": "O 2.17, O 2.25, O 2.31", "guest_moves_Å": 3.8, "film's_largest_move_Å": 0.4, "lesser_sites_passed": 3}, {"top_eV": 0.85, "neighbours_at_the_top_Å": "O 2.33, O 2.43, O 2.62", "next_site_eV": 0.03, "neighbours_there_Å": "O 2.26, O 2.26, O 2.30, O 2.34", "guest_moves_Å": 3.9, "film's_largest_move_Å": 0.6, "lesser_sites_passed": 3}, {"top_eV": 0.88, "neighbours_at_the_top_Å": "O 2.19, O 2.51", "next_site_eV": 0.69, "neighbours_there_Å": "O 2.15, O 2.26, O 2.33", "guest_moves_Å": 2.2, "film's_largest_move_Å": 0.3}], "film's_bonds_changed_at_the_end": "none", "lasting_change_in_the_film_eV": 0.0}}, "cell 3": {"search": "356 pulls and 19 bands met 111 sites and 37 converged saddles, in 9,433 force calls, of which the last 3,944 gained little or nothing.", "barrier_eV": {"r²SCAN": 0.91, "r²SCAN+rVV10": 0.93, "PBEsol": 1.01, "HSE06": 0.85, "DD-PBE0": 0.94}, "r²SCAN": {"lowest_site": {"film's_bonds_changed": "none", "neighbours_Å": "O 2.15, O 2.19, O 2.23, O 2.69", "guest's_Bader_charge_e": 0.95, "cell's_moment_μB": 4.0, "guest's_Hirshfeld_moment_μB": 3.55, "highest_filled_level": {"over_the_film's_valence_edge_eV": 3.52, "share_on_the_guest": 0.89}, "lowest_empty_level": {"over_the_film's_valence_edge_eV": 5.24, "share_on_the_guest": 0.5}, "film's_strain_energy_eV": 0.52, "atoms_within_3.6_Å_of_the_guest_xyz": "O 1.09 1.83 0.29; O -1.57 -1.47 0.41; O -0.38 0.46 -2.15; O 2.06 0.02 1.73; O -0.69 -0.66 2.89; Si -1.92 -1.27 2.04; Si 2.34 1.55 1.32; Si 0.93 1.17 -2.88; Si 0.77 3.11 -0.69; O -2.46 -1.01 -2.05; Si -2.70 -1.88 -0.76; Si -1.71 -0.03 -3.06; O -0.82 3.39 -0.59; O 1.27 2.55 -2.13"}, "highest_top": {"distance_from_the_lowest_site_Å": 5.0, "film's_bonds_changed_since_then": "none", "neighbours_Å": "O 2.13, O 2.18", "guest's_Bader_charge_e": 0.93, "cell's_moment_μB": 4.0, "guest's_Hirshfeld_moment_μB": 3.68, "highest_filled_level": {"over_the_film's_valence_edge_eV": 2.68, "share_on_the_guest": 0.83}, "lowest_empty_level": {"over_the_film's_valence_edge_eV": 4.04, "share_on_the_guest": 0.74}, "film's_strain_energy_eV": 0.52, "atoms_within_3.6_Å_of_the_guest_xyz": "O 1.02 1.68 -0.83; O 2.10 -0.48 -0.34; Si 2.56 1.04 -0.87; O 1.31 -2.02 1.72; Si 2.56 -1.66 0.76; O -0.20 -0.78 3.34; Si 0.48 3.01 -1.68"}, "hops": [{"top_eV": 0.77, "neighbours_at_the_top_Å": "O 2.15, O 2.20", "next_site_eV": 0.38, "neighbours_there_Å": "O 2.31, O 2.35, O 2.43, O 2.67, O 2.70", "guest_moves_Å": 2.8, "film's_largest_move_Å": 0.5, "lesser_sites_passed": 1}, {"top_eV": 0.57, "top_is": "the highest point of a pull or a band, as no saddle converged", "neighbours_at_the_top_Å": "O 2.32, O 2.34, O 2.38, O 2.76", "next_site_eV": 0.4, "neighbours_there_Å": "O 2.19, O 2.33, O 2.33, O 2.70", "guest_moves_Å": 0.4, "film's_largest_move_Å": 0.4, "lesser_sites_passed": 1}, {"top_eV": 0.91, "neighbours_at_the_top_Å": "O 2.13, O 2.18", "next_site_eV": 0.61, "neighbours_there_Å": "O 2.16, O 2.31, O 2.33, O 2.59", "guest_moves_Å": 4.6, "film's_largest_move_Å": 0.6, "lesser_sites_passed": 3}, {"top_eV": 0.83, "top_is": "the highest point of a pull or a band, as no saddle converged", "neighbours_at_the_top_Å": "O 2.04, O 2.07, O 2.51", "next_site_eV": 0.71, "neighbours_there_Å": "O 2.10, O 2.11, O 2.16", "guest_moves_Å": 0.9, "film's_largest_move_Å": 0.4}, {"top_eV": 0.82, "neighbours_at_the_top_Å": "O 2.08, O 2.11, O 2.12", "next_site_eV": 0.19, "neighbours_there_Å": "O 2.17, O 2.18, O 2.25, O 2.30, O 2.68", "guest_moves_Å": 1.9, "film's_largest_move_Å": 0.3}, {"top_eV": 0.88, "neighbours_at_the_top_Å": "O 2.19, O 2.38", "next_site_eV": 0.51, "neighbours_there_Å": "O 2.21, O 2.25, O 2.29, O 2.57, O 2.61", "guest_moves_Å": 2.1, "film's_largest_move_Å": 0.3, "lesser_sites_passed": 1}], "film's_bonds_changed_at_the_end": "none", "lasting_change_in_the_film_eV": 0.0}}, "cell 4": {"search": "263 pulls and 11 bands met 105 sites and 32 converged saddles, in 6,465 force calls, of which the last 3,808 gained little or nothing.", "barrier_eV": {"r²SCAN": 0.82, "r²SCAN+rVV10": 0.85, "PBEsol": 0.98, "HSE06": 0.78, "DD-PBE0": 0.73}, "r²SCAN": {"lowest_site": {"film's_bonds_changed": "none", "neighbours_Å": "O 2.19, O 2.19, O 2.30, O 2.32", "guest's_Bader_charge_e": 0.96, "cell's_moment_μB": 4.0, "guest's_Hirshfeld_moment_μB": 3.47, "highest_filled_level": {"over_the_film's_valence_edge_eV": 3.43, "share_on_the_guest": 0.84}, "film's_strain_energy_eV": 0.62, "atoms_within_3.6_Å_of_the_guest_xyz": "O 2.12 0.50 -0.14; O -0.62 -1.14 -1.77; O 0.10 0.83 2.14; O -2.29 -0.01 -0.36; O -1.50 2.27 0.69; Si -2.20 -1.37 -1.31; Si -2.45 1.65 -0.48; Si 1.02 -0.31 2.93; Si -0.79 2.24 2.16; O 2.40 -0.62 2.16; Si 2.59 1.77 -1.11; O 0.25 -1.70 2.89; Si 3.24 0.15 1.05; Si 0.37 -1.71 -2.96; O -1.93 2.25 -1.90; O 1.77 1.75 -2.50; O 1.71 -0.80 -3.05"}, "highest_top": {"distance_from_the_lowest_site_Å": 8.7, "film's_bonds_changed_since_then": "none", "neighbours_Å": "O 2.22, O 2.25", "guest's_Bader_charge_e": 0.95, "cell's_moment_μB": 4.0, "guest's_Hirshfeld_moment_μB": 3.67, "highest_filled_level": {"over_the_film's_valence_edge_eV": 3.14, "share_on_the_guest": 0.84}, "lowest_empty_level": {"over_the_film's_valence_edge_eV": 4.43, "share_on_the_guest": 0.87}, "film's_strain_energy_eV": 0.53, "atoms_within_3.6_Å_of_the_guest_xyz": "O 1.58 -0.85 1.31; O -1.89 -0.47 1.14; O 0.59 1.26 2.48; Si 0.94 -0.31 2.74; O 2.14 1.91 -1.18; Si -3.16 -0.09 0.16; O -2.90 1.39 -0.42; O -0.43 -1.04 3.11; O -2.98 -1.05 -1.10; O 1.23 0.26 -3.18; Si -1.96 -0.62 2.79"}, "hops": [{"top_eV": 0.81, "neighbours_at_the_top_Å": "O 2.12, O 2.32, O 2.34, O 2.71", "next_site_eV": 0.49, "neighbours_there_Å": "O 2.24, O 2.24, O 2.25, O 2.27", "guest_moves_Å": 1.7, "film's_largest_move_Å": 0.4}, {"top_eV": 0.73, "neighbours_at_the_top_Å": "O 2.17, O 2.20, O 2.26", "next_site_eV": 0.41, "neighbours_there_Å": "O 2.19, O 2.27, O 2.35, O 2.42", "guest_moves_Å": 1.2, "film's_largest_move_Å": 0.5}, {"top_eV": 0.81, "neighbours_at_the_top_Å": "O 2.16, O 2.24, O 2.50", "next_site_eV": 0.11, "neighbours_there_Å": "O 2.22, O 2.28, O 2.29", "guest_moves_Å": 2.7, "film's_largest_move_Å": 0.4, "lesser_sites_passed": 1}, {"top_eV": 0.41, "neighbours_at_the_top_Å": "O 2.35, O 2.36, O 2.45", "next_site_eV": 0.17, "neighbours_there_Å": "O 2.24, O 2.29, O 2.31", "guest_moves_Å": 1.2, "film's_largest_move_Å": 0.3}, {"top_eV": 0.64, "neighbours_at_the_top_Å": "O 2.15, O 2.19", "next_site_eV": 0.45, "neighbours_there_Å": "O 2.16, O 2.29, O 2.58", "guest_moves_Å": 2.3, "film's_largest_move_Å": 0.4}, {"top_eV": 0.82, "neighbours_at_the_top_Å": "O 2.22, O 2.25", "next_site_eV": 0.24, "neighbours_there_Å": "O 2.30, O 2.31, O 2.33, O 2.36", "guest_moves_Å": 3.9, "film's_largest_move_Å": 0.7, "lesser_sites_passed": 3}], "film's_bonds_changed_at_the_end": "none", "lasting_change_in_the_film_eV": 0.0}}}, "run_times": ["further relaxations at one charge, in r²SCAN at the searches' cutoff, in our DFT code, 4 runs (109 atoms): 113 to 132 s each on one H200.", "a stretch of the search for hops, in r²SCAN at the searches' cutoff, in our DFT code, 4 runs (109 atoms): 1,747 to 2,559 s each on one H200.", "single points in r²SCAN, with the search for lower states, in our DFT code, 12 runs (108 to 109 atoms): 84 to 503 s each on 8 vCPUs (AMD EPYC).", "single points in r²SCAN, then r²SCAN+rVV10, then PBEsol, with the search for lower states, in our DFT code, 12 runs (109 atoms): 114 to 238 s each on 8 vCPUs (AMD EPYC).", "single points in HSE06, then DD-PBE0, with the search for lower states, in our DFT code, 12 runs (109 atoms): 34 to 60 s each on one H200.", "relaxations of the film with the guest taken out, in r²SCAN at the searches' cutoff, in our DFT code, 4 runs (108 atoms): 145 to 175 s each on 4 vCPUs (AMD EPYC).", "bands that could complete a lower chain, in r²SCAN at the searches' cutoff, in our DFT code, 2 runs (109 atoms): 70 to 97 s each on one H100."]}